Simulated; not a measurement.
{"formula": "RhCuGa6", "space_group": "Cmmm", "property": "electric field gradients and quadrupole couplings", "method": {"name": "r²SCAN", "program": "dft", "known_error": "In our tests on 74 crystals, 83 quadrupole couplings of various elements lay typically 10% from the measured ones, and within 25% four times in five, though small ones can be far off."}, "notes": ["The gradients are for atoms at rest. Vzz is the tensor's principal value of largest size. A coupling is the size of eQVzz/h, for the isotope's tabulated quadrupole moment Q (Stone, IAEA, INDC(NDS)-0833, 2021). A site's number counts its element's sites in the structure's order."], "caution": "Some of these results are doubtful; see the notes after them.", "structure": {"cell": {"a": 4.175, "b": 11.921, "c": 5.451}, "sites": [["Rh", "2a", 0, 0, 0], ["Cu", "2d", 0, 0, 0.5], ["Ga", "4l", 0, 0.5, 0.2518], ["Ga", "8n", 0, 0.1856, 0.249]], "relaxed_in": "r²SCAN", "starting_structure": "a calculated one from the Alexandria database"}, "values": {"sites": {"Rh": {"Vzz_1e21_V_per_m2": -1.6, "asymmetry": 0.15}, "Cu": {"Vzz_1e21_V_per_m2": -3.18, "asymmetry": 0.05, "Vzz_axis": "along c (towards a neighbouring Rh)", "isotope": "63Cu", "quadrupole_coupling_size_MHz": 16.9, "highest_NQR_line_MHz": 8.47}, "Ga1": {"Vzz_1e21_V_per_m2": 16.2, "asymmetry": 0.44, "isotope": "69Ga", "quadrupole_coupling_size_MHz": 67.1, "highest_NQR_line_MHz": 34.6}, "Ga2": {"Vzz_1e21_V_per_m2": -5.38, "asymmetry": 0.13, "isotope": "69Ga", "quadrupole_coupling_size_MHz": 22.3, "highest_NQR_line_MHz": 11.2}}}, "ground_state": {"method": "r²SCAN", "program": "dft", "energy_above_hull_meV_per_atom": 67, "magnetic_order": "none"}, "notes_on_the_results": {"notes": ["By Löwdin's projections, Cu's d orbitals hold 9.67 electrons, and dxy + dx²−y² − (dxz + dyz)/2 − dz² is −0.02, with z along the axis of Vzz. These counts move charge from anions to cations, so they compare only between sites with like neighbours, and to about 0.03 electron. A positive imbalance makes Vzz more positive, but uneven p orbitals, which aren't counted, often outweigh it.", "At Rh, Ga1 and Ga2, a coarser mesh of k-points may change the gradient by up to a quarter, or by 0.04 × 10²¹ V/m² where it is small.", "The remaining notes are on the crystal's structure and ground state.", "The crystal's relaxation began in space group C2/m with 8 atoms in the primitive cell, and ended within 0.03 Å of the higher symmetry of space group Cmmm."]}, "run_times": {"this_property": ["r²SCAN single point with electric field gradients, 2 runs (8 atoms): 20 s (1,440 k-points) and 37 s (2,880 k-points) on 16 vCPUs (AMD EPYC).", "r²SCAN single point (8 atoms, 756 k-points): 16 s on 16 vCPUs (AMD EPYC).", "Together these used 19 vCPU-minutes."]}}